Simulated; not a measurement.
{"material": "amorphous C₃₉H₃₄Si₂₇ at 1.795 g/cm³", "family": "covalent amorphous films", "design": {"base": "Si", "second": "C", "second_percent": 39, "third": "H", "third_percent": 34, "fourth": null, "fourth_percent": 0, "packing": 77}, "nominal_atomic_percent": {"C": 39.0, "H": 34.0, "Si": 27.0}, "method": "One cell of this glass, which learned potentials quenched from the melt and DFT then relaxed. One cell's values scatter about the glass's. Springs hindered gas molecules from forming while it was hot, and where there is Si they also hinder any O from bonding to C or H. The density is an input. So fast a quench leaves far more dangling bonds than a real film has, and the composition may really crystallise or unmix. VASP then calculated the cells in r²SCAN+rVV10 at one k-point, without spin. A cell counts as relaxed if no force is over 0.15 eV/Å. A learned potential proposes how the ions follow a strain or a field, and directions in which it slides are pinned. That can leave one cell's modulus a fifth too high. The moduli are Voigt's averages, an upper bound. Neighbours are counted within 0.4 Å of the sum of their covalent radii but not across four-membered rings, and their means are over the atoms other than hydrogen. The mean bond length averages each kind of bond's median, and leaves out bonds to hydrogen. The formation energy is from the elements' crystals and molecules, whose runs had their own cutoff and k-meshes, with no correction. The electrons' responses are plain r²SCAN's. The spectrum is of independent electrons on a finer mesh, with the empty bands raised by HSE06's shift. The index is at 633 nm, from ε∞ in a finite field, with that spectrum's dispersion. A defect's absorption can pull a cell's index below √ε∞.", "check_against_measurements": {"summary": "Against measurements on deposited films, at their measured densities, this method's mean error, and its root-mean-square error in a change, were: Young's modulus 15% high and 31% (9 cases, and 4 with no value); index 31% high and 76% (10 cases, and 7 with no value); dielectric constant κ 4% low and 23% (13 cases, and 1 with no value). Over amorphous materials of all sorts, they were 1% high and 2% for 50 bond lengths, and 1% high and 13% for 53 coordination numbers. The index did no better than predicting no change. No formation energy or thermal conductivity was compared.", "properties": {"Young's modulus": {"bar": "missed, with an error in a change of 31%, against a bar of 22% and 143% for predicting no change", "least_change_taken_as_resolved": "37%"}, "dielectric constant κ": {"bar": "missed, with an error in a change of 23%, against a bar of 15% and 40% for predicting no change", "least_change_taken_as_resolved": "27%"}, "mean bond length": {"bar": "missed, with an error in a change of 2.7% among films, against a bar of 2% and 22% for predicting no change", "least_change_taken_as_resolved": "4%"}, "mean coordination number": {"bar": "missed, with an error in a change of 13% (15% among films), against a bar of 10% and 69% for predicting no change", "least_change_taken_as_resolved": "17%"}}, "failed": {"refractive index": "an error in a change of 76%, against a bar of 3.5% and 18% for predicting no change"}}, "atoms_in_the_cell": {"C": 50, "H": 44, "Si": 35}, "density_g_per_cm3": 1.795, "youngs_modulus_gpa": 93.861, "mean_coordination": 3.953, "mean_bond_length_angstrom": 1.883, "formation_energy_ev_per_atom": 0.063, "pressure_gpa": -1.987, "static_dielectric_constant": 5.444, "refractive_index": 2.099, "bulk_modulus_gpa": 51.929, "shear_modulus_gpa": 39.15, "electronic_dielectric_constant": 4.077, "hse06_gap_between_levels_at_gamma_ev": 2.386, "failures": [], "structure_from_the_learned_potential": {"cubic_cell_side_angstrom": 11.462, "positions_angstrom": {"C": [[9.345, 10.99, 7.724], [2.834, 3.905, 11.088], [3.461, 3.82, 8.383], [5.793, 7.35, 4.37], [5.588, 0.636, 1.691], [3.774, 9.795, 9.893], [7.613, 1.837, 4.346], [8.808, 1.249, 10.269], [1.069, 5.51, 9.204], [3.169, 8.494, 10.557], [3.56, 6.48, 1.246], [6.365, 4.643, 5.565], [4.905, 6.712, 0.495], [1.303, 8.565, 1.162], [5.615, 4.843, 2.494], [9.792, 0.57, 1.89], [11.255, 9.036, 9.988], [6.832, 9.796, 10.978], [8.283, 9.561, 10.312], [6.288, 8.507, 8.447], [8.934, 7.112, 9.285], [5.996, 2.433, 7.124], [2.67, 3.43, 2.536], [5.967, 7.366, 9.371], [6.056, 10.395, 4.312], [11.091, 10.563, 10.177], [7.652, 1.396, 11.289], [7.064, 4.511, 9.294], [0.982, 6.262, 10.551], [9.114, 9.523, 7.281], [4.516, 9.326, 1.819], [2.163, 2.435, 5.358], [0.778, 5.626, 1.692], [10.857, 3.618, 3.495], [2.953, 0.273, 3.363], [8.403, 5.806, 3.229], [4.891, 1.193, 9.608], [9.505, 3.568, 1.044], [7.808, 2.691, 2.99], [10.202, 4.085, 0.013], [7.622, 5.954, 0.266], [5.629, 0.085, 8.741], [10.036, 7.274, 0.871], [5.92, 4.07, 10.375], [2.905, 0.663, 0.563], [5.036, 2.166, 4.0], [5.224, 2.131, 1.14], [8.394, 0.5, 7.066], [8.823, 3.44, 6.736], [7.268, 8.424, 2.027]], "H": [[3.4, 4.427, 7.478], [9.726, 1.665, 10.699], [1.132, 2.624, 5.068], [5.328, 4.934, 5.814], [10.252, 1.43, 5.387], [9.041, 6.295, 3.975], [8.324, 5.133, 0.161], [5.843, 8.472, 7.446], [0.946, 2.679, 9.226], [10.887, 2.726, 4.112], [11.243, 10.841, 11.223], [3.394, 5.642, 4.001], [1.67, 6.046, 8.463], [2.164, 1.601, 6.053], [10.368, 11.274, 7.449], [11.247, 8.813, 8.914], [8.63, 1.861, 9.382], [10.348, 3.534, 10.545], [4.79, 7.128, 4.743], [0.36, 11.129, 9.595], [4.917, 11.285, 7.922], [5.199, 10.347, 4.997], [10.059, 8.985, 7.181], [7.969, 3.958, 9.585], [7.881, 9.317, 1.847], [11.245, 7.697, 3.396], [9.592, 6.522, 8.649], [9.656, 11.124, 1.298], [3.417, 9.782, 8.848], [2.236, 0.562, 9.385], [3.554, 1.27, 7.348], [3.19, 11.201, 4.291], [6.936, 10.266, 4.954], [6.343, 7.692, 5.259], [0.968, 9.602, 1.276], [2.504, 3.32, 5.895], [10.828, 0.898, 1.787], [9.501, 3.262, 7.579], [0.083, 5.382, 8.749], [9.637, 0.311, 2.938], [1.843, 0.419, 0.687], [9.259, 4.245, 6.135], [1.906, 0.037, 3.145], [8.628, 9.484, 6.304]], "Si": [[7.389, 6.275, 9.868], [3.772, 5.146, 2.659], [9.335, 11.014, 9.653], [8.612, 1.965, 1.414], [3.368, 0.208, 10.278], [5.956, 2.266, 10.879], [8.852, 1.729, 5.784], [3.293, 2.548, 0.912], [1.285, 8.146, 10.725], [9.664, 8.192, 10.68], [4.384, 2.249, 8.085], [1.898, 3.797, 9.425], [0.862, 4.126, 2.686], [5.923, 8.497, 0.711], [6.155, 2.783, 5.282], [5.868, 8.843, 3.224], [3.966, 11.172, 1.867], [8.131, 8.648, 8.596], [3.139, 8.297, 1.092], [9.17, 4.09, 2.837], [4.385, 7.016, 10.178], [6.186, 0.696, 3.654], [0.13, 7.408, 1.987], [6.77, 11.391, 0.446], [5.951, 3.068, 2.572], [6.627, 5.677, 3.936], [5.64, 9.88, 9.526], [6.021, 5.273, 0.65], [3.194, 2.11, 3.842], [11.02, 5.732, 0.241], [8.353, 6.911, 1.673], [6.841, 0.908, 7.633], [7.097, 3.985, 7.321], [4.206, 4.634, 9.9], [2.161, 5.522, 0.396]]}}, "structure_relaxed_by_dft": {"cubic_cell_side_angstrom": 11.462, "positions_angstrom": {"C": [[9.369, 11.026, 7.712], [2.807, 3.927, 11.078], [3.419, 3.822, 8.362], [5.789, 7.396, 4.242], [5.589, 0.69, 1.656], [3.778, 9.808, 9.931], [7.609, 1.862, 4.347], [8.84, 1.332, 10.263], [1.09, 5.564, 9.196], [3.161, 8.485, 10.557], [3.504, 6.444, 1.323], [6.326, 4.668, 5.55], [4.822, 6.648, 0.537], [1.31, 8.563, 1.19], [5.575, 4.833, 2.534], [9.641, 0.431, 1.87], [11.269, 9.079, 10.022], [6.927, 9.963, 10.985], [8.346, 9.655, 10.331], [6.314, 8.491, 8.674], [8.967, 7.132, 9.378], [5.979, 2.463, 7.125], [2.645, 3.398, 2.54], [6.076, 7.533, 9.883], [6.149, 10.354, 4.157], [11.143, 10.616, 10.195], [7.659, 1.521, 11.269], [7.027, 4.576, 9.263], [0.978, 6.28, 10.565], [9.093, 9.543, 7.296], [4.568, 9.336, 1.67], [2.13, 2.328, 5.334], [0.754, 5.599, 1.715], [10.842, 3.56, 3.496], [2.985, 0.22, 3.329], [8.403, 5.796, 3.265], [4.878, 1.216, 9.605], [9.567, 3.56, 1.059], [7.81, 2.702, 2.981], [10.246, 4.077, 0.004], [7.647, 5.798, 0.356], [5.61, 0.114, 8.717], [10.053, 7.267, 0.896], [5.887, 4.119, 10.336], [2.893, 0.685, 0.545], [5.026, 2.142, 3.997], [5.207, 2.174, 1.12], [8.402, 0.552, 7.092], [8.8, 3.518, 6.719], [7.295, 8.363, 1.824]], "H": [[3.352, 4.421, 7.448], [9.756, 1.736, 10.719], [1.086, 2.402, 5.02], [5.266, 4.915, 5.775], [10.275, 1.484, 5.449], [9.031, 6.299, 4.019], [8.254, 4.9, 0.274], [5.787, 8.211, 7.755], [0.877, 2.712, 9.237], [10.842, 2.669, 4.115], [11.294, 10.895, 11.246], [3.356, 5.554, 4.092], [1.744, 6.111, 8.501], [2.2, 1.508, 6.046], [10.387, 11.286, 7.378], [11.244, 8.832, 8.95], [8.694, 1.96, 9.376], [10.486, 3.477, 10.584], [4.766, 7.2, 4.59], [0.439, 11.154, 9.616], [4.896, 11.305, 7.9], [5.347, 10.24, 4.905], [10.035, 9.002, 7.141], [7.931, 3.983, 9.506], [7.948, 9.227, 1.657], [11.272, 7.651, 3.451], [9.632, 6.512, 8.77], [9.482, 11.028, 1.214], [3.475, 9.796, 8.863], [2.235, 0.571, 9.339], [3.558, 1.263, 7.331], [3.257, 11.163, 4.259], [7.078, 10.196, 4.725], [6.306, 7.803, 5.128], [0.977, 9.606, 1.297], [2.368, 3.261, 5.854], [10.71, 0.669, 1.853], [9.506, 3.379, 7.551], [0.118, 5.492, 8.69], [9.395, 0.136, 2.898], [1.836, 0.422, 0.697], [9.21, 4.323, 6.091], [1.936, 11.42, 3.127], [8.562, 9.513, 6.338]], "Si": [[7.454, 6.262, 10.023], [3.726, 5.115, 2.713], [9.392, 11.091, 9.658], [8.633, 1.969, 1.414], [3.35, 0.221, 10.263], [5.947, 2.338, 10.852], [8.857, 1.795, 5.796], [3.273, 2.56, 0.898], [1.283, 8.161, 10.751], [9.685, 8.243, 10.743], [4.362, 2.263, 8.074], [1.862, 3.818, 9.415], [0.849, 4.094, 2.703], [6.0, 8.401, 0.399], [6.138, 2.785, 5.284], [5.892, 8.837, 3.006], [3.986, 11.161, 1.808], [8.154, 8.666, 8.669], [3.162, 8.276, 1.097], [9.167, 4.098, 2.855], [4.354, 6.991, 10.241], [6.192, 0.695, 3.623], [0.143, 7.397, 2.022], [6.746, 0.047, 0.38], [5.939, 3.071, 2.569], [6.603, 5.699, 3.927], [5.657, 9.961, 9.579], [5.974, 5.266, 0.69], [3.182, 2.062, 3.819], [11.003, 5.743, 0.238], [8.382, 6.849, 1.676], [6.832, 0.933, 7.639], [7.057, 4.044, 7.301], [4.169, 4.665, 9.877], [2.127, 5.525, 0.427]]}}, "run_times": ["melt and quenches on learned NEPs in LAMMPS, and an anneal on PET-MAD-S 1.6, 6 runs (129 to 130 atoms): 3,461 to 10,067 s each on 4 vCPUs (AMD EPYC, Intel Xeon).", "r²SCAN+rVV10 relaxation in VASP, 6 runs (129 to 130 atoms): 638 to 1,032 s each on 16 vCPUs (AMD EPYC, Intel Xeon).", "r²SCAN response to a field in VASP, 3 runs (129 to 130 atoms): 870 to 2,394 s each on 16 vCPUs (AMD EPYC, Intel Xeon).", "r²SCAN response to a field in VASP (again, by damped steps, as the Born charges had missed their sum rule), 3 runs (129 to 130 atoms): 2,387 to 9,871 s each on 16 vCPUs (AMD EPYC).", "r²SCAN+rVV10 force constants in VASP, 3 runs (129 to 130 atoms): 828 to 962 s each on 16 vCPUs (AMD EPYC).", "r²SCAN+rVV10 elastic constants in VASP, 6 runs (129 to 130 atoms): 1,174 to 1,395 s each on 16 vCPUs (AMD EPYC).", "HSE06 levels in VASP, 4 runs (129 to 130 atoms): 115 to 771 s each on 16 vCPUs (AMD EPYC, Intel Xeon).", "r²SCAN optical spectrum in VASP, 4 runs (129 to 130 atoms): 459 to 1,254 s each on 16 vCPUs (AMD EPYC).", "r²SCAN response to a field in VASP, with no result: 132 s on 16 vCPUs (AMD EPYC)."]}